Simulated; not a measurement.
{"formula": "FrRbH2Cl4", "space_group": "I422", "property": "relaxed structure and formation energy", "method": {"name": "r²SCAN+rVV10", "program": "dft", "known_error": "On compounds with a large volume per atom in our tests, it missed measured formation enthalpies by 0.06 eV per atom and volumes by 1.7% on average."}, "notes": ["A learned potential took the relaxation's first steps, and DFT finished it. No distortion of lower symmetry was looked for, except any that an order of spins or orbitals brings, so the crystal may be unstable against one.", "The values with spin–orbit coupling rest on a further run, with no atom moved. All the others leave it out.", "The hull is built from a list of measured and predicted phases of these elements, in the same method. Most of those were relaxed by a learned potential and then loosely by DFT, which in a few left the potential's cell as it was.", "The formation energy leaves out zero-point energy, which matters with so much hydrogen.", "Our list of phases has no other structure of this formula, so none was compared.", "Nearly all the compounds of Fr from which the hull is built are copies of like elements' compounds, so a missing competing phase is likelier than usual.", "Francium has no stable isotope, so this crystal is radioactive.", "The gap of a halide in r²SCAN+rVV10 is typically 25 to 35% too narrow, by our tests.", "With spin–orbit coupling a gap in r²SCAN+rVV10 is usually too narrow, so it needn't be nearer the real one than the gap without."], "structure": {"cell": {"a": 7.233, "c": 8.687}, "sites": [["Fr", "2a", 0, 0, 0], ["Rb", "2b", 0, 0, 0.5], ["H", "4d", 0, 0.5, 0.25], ["Cl", "8j", 0.1521, 0.6521, 0.25]], "relaxed_in": "r²SCAN+rVV10", "before_relaxation": {"source": "a guess, made by putting other elements into another crystal's structure, with its cell estimated from like compounds, by learned potentials and a fit to DFT's volumes", "space_group": "I422", "cell": {"a": 7.279, "c": 8.757}, "sites": [["Fr", "2a", 0, 0, 0], ["Rb", "2b", 0, 0, 0.5], ["H", "4d", 0, 0.5, 0.25], ["Cl", "8j", 0.1523, 0.6523, 0.25]]}}, "values": {"formation_energy_eV_per_atom": -1.483, "energy_above_hull_meV_per_atom": 12, "band_gap_eV": 5.82, "gap_is_direct": true, "least_direct_gap_eV": 5.82, "density_g_per_cm3": 3.31, "volume_Å3_per_atom": 28.4, "magnetic_order": "none", "formation_energy_with_spin_orbit_eV_per_atom": -1.483, "band_gap_with_spin_orbit_eV": 5.67, "least_direct_gap_with_spin_orbit_eV": 5.69, "dimensions_of_bonding": 3, "is_polar": false, "nearest_neighbours_Å": {"H–Cl": 1.56, "Fr–Cl": 3.5, "Rb–Cl": 3.5}, "neighbours": {"Fr": "8 Cl at 3.50 Å [distorted FrCl₈ square antiprism]", "Rb": "8 Cl at 3.50 Å [distorted RbCl₈ square antiprism]", "H": "2 Cl at 1.56 Å (180° apart)", "Cl": "1 H at 1.56 Å, 2 Fr at 3.50 Å and 2 Rb at 3.50 Å"}, "lowest_mixture_of_other_formulas": [{"formula": "RbHCl2", "space_group": "I4/mcm", "share_of_atoms": 0.5, "formation_energy_eV_per_atom": -1.505, "structure_is_from": "OQMD"}, {"formula": "FrH2Cl3", "space_group": "C2/c", "share_of_atoms": 0.375, "formation_energy_eV_per_atom": -1.226, "structure_is_by_analogy": true}, {"formula": "FrCl", "space_group": "Pm-3m", "share_of_atoms": 0.125, "formation_energy_eV_per_atom": -2.266, "structure_is_by_analogy": true}], "energy_above_that_mixture_meV_per_atom": 12}, "notes_on_the_results": {"notes": ["The formation energy is relative to bcc Fr (a calculated form, as the solid has never been made), bcc Rb, H₂ molecules and Cl₂ molecules.", "The relaxed crystal is itself among the listed phases, one built by analogy with a form of CsRbH₂Cl₄.", "No moments survive from a start with parallel spins.", "The band gap is direct, at Γ."]}, "run_times": {"relaxation_and_ground_state": ["The learned potential PET-MAD, first guess at the structure, which DFT may not use (8 atoms): 9 s on 4 vCPUs (Intel Xeon).", "r²SCAN+rVV10 single point, 3 runs (8 atoms): from 7 s (3×3×3 k-mesh) to 32 s (75 k-points, spin-polarised) on 4 vCPUs (AMD EPYC), summing to 52 s.", "r²SCAN+rVV10 relaxation (8 atoms, 75 k-points, 6 steps): 44 s on 4 vCPUs (AMD EPYC).", "r²SCAN+rVV10 single point with band energies, 2 runs (8 atoms, 75 k-points): 10 s (bands at 3 k-points) and 15 s (bands at 34 k-points) on 4 vCPUs (AMD EPYC).", "r²SCAN+rVV10+SOC single point with band energies, 2 runs (8 atoms, 3×3×3 k-mesh): 23 s (with a search for the band edges over many further k-points) and 24 s (bands at 10 k-points) on 16 vCPUs.", "Together these used 21 vCPU-minutes."]}}